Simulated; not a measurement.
{"series": "recombinative desorption, as the site changes (reaction: Cl* + H* → HCl(g); crystal: GaAs; face: (110); cover of the other sites: none)", "what_changes": "the site", "about": "These values are gathered from the members' own records, and the series may have further members that aren't given here. A pair of members is compared in the methods that have both. The methods disagree on it if two put it in opposite orders, each by more than any stated margin, and it's otherwise too close to tell if one is within that margin. Signs are counted likewise. A percentage is null where the mean size is within the margin. Agreement between methods doesn't show that they're right.", "quantities": [{"quantity": "the reaction energy, in eV", "methods_and_checks": ["Plane-wave PAW DFT on slabs in the DFT code, with no zero-point terms. A learned potential proposed the structures, r²SCAN+rVV10 converged them, and any other method is a single point on those. This sort of step missed our check against measurements. Against 6 measured barriers to the desorption of H₂ from Si, Ge and diamond, and of HCl and HBr from Ge, with zero-point terms added and the lowest of our mechanisms for each, r²SCAN+rVV10 was off by 0.33 eV on average (15% of their mean size), and too high in 4. On the same structures the error was 0.34 eV (15%) in HSE06-D3(BJ), 0.43 eV (19%) in rev-vdW-DF2, 0.49 eV (21%) in RPBE. Of 8 differences over 0.3 eV between those cases, r²SCAN+rVV10 had the right sign in 8, and was off by 0.63 eV (39%) on average. Most of the references rest on desorption peaks with an assumed prefactor, and are uncertain by about 15%. The largest misses, on diamond, are each for one mechanism. RPBE has no dispersion term, so can put a state that dispersion binds, as it does a large adsorbed molecule, far too high. The methods' agreement is therefore also counted without it."], "members": [{"member": "at two bonded surface atoms (Ga–Cl and As–H)", "r²SCAN+rVV10": 1.31, "HSE06-D3(BJ)": 1.35, "rev-vdW-DF2": 1.12, "RPBE": 0.72, "ωB97M-V": 1.32}, {"member": "at two top atoms that face each other across a trough (Ga–Cl and As–H)", "r²SCAN+rVV10": 1.09, "HSE06-D3(BJ)": 1.11, "rev-vdW-DF2": 0.93, "RPBE": 0.52, "ωB97M-V": 1.07}], "agreement": {"margin": 0.03, "all methods but RPBE": {"on_each_member's_sign": {"agree": 2, "disagree": 0}, "on_each_pair's_order": {"agree": 1, "disagree": 0}}, "all methods": {"on_each_member's_sign": {"agree": 2, "disagree": 0}, "on_each_pair's_order": {"agree": 1, "disagree": 0}}, "HSE06-D3(BJ) against r²SCAN+rVV10": {"on_each_member's_sign": {"agree": 2, "disagree": 0}, "on_each_pair's_order": {"agree": 1, "disagree": 0}, "mean_difference": 0.03, "mean_absolute_difference_as_percent_of_the_mean_size": 2.5, "mean_absolute_difference_in_changes_between_members_as_percent_of_their_mean_size": 9.1}, "rev-vdW-DF2 against r²SCAN+rVV10": {"on_each_member's_sign": {"agree": 2, "disagree": 0}, "on_each_pair's_order": {"agree": 1, "disagree": 0}, "mean_difference": -0.175, "mean_absolute_difference_as_percent_of_the_mean_size": 14.6, "mean_absolute_difference_in_changes_between_members_as_percent_of_their_mean_size": 13.6}, "ωB97M-V against r²SCAN+rVV10": {"on_each_member's_sign": {"agree": 2, "disagree": 0}, "on_each_pair's_order": {"agree": 1, "disagree": 0}, "mean_difference": -0.005, "mean_absolute_difference_as_percent_of_the_mean_size": 1.3, "mean_absolute_difference_in_changes_between_members_as_percent_of_their_mean_size": 13.6}, "RPBE against r²SCAN+rVV10": {"on_each_member's_sign": {"agree": 2, "disagree": 0}, "on_each_pair's_order": {"agree": 1, "disagree": 0}, "mean_difference": -0.58, "mean_absolute_difference_as_percent_of_the_mean_size": 48.3, "mean_absolute_difference_in_changes_between_members_as_percent_of_their_mean_size": 9.1}}}]}